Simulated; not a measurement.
{"formula": "La4NBrCl4", "space_group": "C2/m", "property": "orbital make-up of the electronic states", "method": {"name": "r²SCAN+rVV10, with Löwdin's projections of the states", "program": "our DFT code", "known_error": "In our tests on 61 crystals, our DFT code and VASP agreed within 0.05 eV on a centre and 1 point on a share nine times in ten, but another choice of orbitals often changes a share by 10 to 60% of itself, and typically moves a centre by 0.1 eV, or by 0.3 for an early metal's d and 0.7 for a metal's p."}, "notes": ["Our DFT code projects the states on free atoms' orbitals, made orthogonal by Löwdin's method, and our own script averages over energy, so counts and shares are approximate.", "A shell's centre is the mean energy of the middle 80% of its filled states, over all its element's atoms, and its marks are the means around their 10% and 90% points. Its count includes its share of the bonds, so a formally empty shell has one too.", "What a shell has below the lowest energy that is counted, as in the 2s bands of N, O and F, is left out, so its count can be short.", "Energies are from the Fermi level, and states are counted down to −12 eV. A shell may have gaps between its marks, so its centre is a mean and needn't be a level. Weight in a distant band can pull a mark far out, and the centre too.", "Densities of states are of both spins, and are converged to about 5%, except beside narrow peaks and in dips. Those at the Fermi level are averaged over about 0.1 eV, so beside a steep edge they take in its tail.", "The rest of the states lies in shells that aren't named, such as most elements' outer s, or in no orbital, as between the atoms. Most metals' empty p shells aren't projected on, so their neighbours' counts and shares take in part of that weight.", "The d shell of La is wide enough to take in part of the neighbours' states, so its weight in the filled states and at the Fermi level can be too high.", "The f shell of La is empty in the free atom, so its count is mixed in from other states, and its weight in the filled states and at the Fermi level depends much on the projection.", "These states are calculated without spin–orbit coupling, which would split Br 4p."], "caution": "The crystal's structure or ground state is in some doubt; see the notes after the results.", "structure": {"cell": {"a": 17.62, "b": 3.897, "c": 8.33, "beta": 106.94}, "sites": [["La", "4i", 0.1483, 0, 0.0893], ["La", "4i", 0.5007, 0, 0.2064], ["N", "2a", 0, 0, 0], ["Br", "2c", 0, 0, 0.5], ["Cl", "4i", 0.3288, 0, 0.1603], ["Cl", "4i", 0.3294, 0, 0.6458]], "relaxed_in": "r²SCAN+rVV10", "starting_structure": "a calculated one from the Open Quantum Materials Database"}, "values": {"filled_shells": {"La 5d": {"electrons_per_atom": 1.8, "centre_eV": -2.85, "lower_mark_eV": -6.3, "upper_mark_eV": -0.4}, "La 4f": {"electrons_per_atom": 0.2, "centre_eV": -3.04, "lower_mark_eV": -5.9, "upper_mark_eV": -0.4}, "N 2p": {"electrons_per_atom": 3.9, "centre_eV": -3.38, "lower_mark_eV": -3.9, "upper_mark_eV": -3.1}, "Br 4p": {"electrons_per_atom": 5.3, "centre_eV": -5.2, "lower_mark_eV": -6.0, "upper_mark_eV": -4.4}, "Cl 3p": {"electrons_per_atom": 5.3, "centre_eV": -5.77, "lower_mark_eV": -6.6, "upper_mark_eV": -5.1}}, "states_at_the_fermi_level_per_eV_per_atom": 0.076, "mean_states_per_eV_per_atom_in_ranges_from_the_fermi_level": {"−1.5 to 0 eV": 0.27, "−0.3 to 0 eV": 0.17, "0 to 0.3 eV": 0.14, "0 to 1.5 eV": 0.73}, "shares_at_the_fermi_level_percent": {"La 5d": 82, "La 4f": 12, "Cl 3p": 2, "Br 4p": 1, "N 2p": 1, "the rest": 3}, "states_at_the_fermi_level_per_eV_per_atom_of_its_element": {"La 5d": 0.16, "La 4f": 0.022, "N 2p": 0.004, "Br 4p": 0.007, "Cl 3p": 0.004}}, "ground_state": {"method": "r²SCAN+rVV10", "program": "our DFT code", "energy_above_hull_meV_per_atom": 53, "magnetic_order": "none"}, "notes_on_the_results": {"notes": ["Within 1.5 eV of the Fermi level the density of states, per eV and atom and averaged over about 0.1 eV, is highest (2.35) at the upper end of that range. Unaveraged, it is under 0.002, as in a gap or a very light band, from about −2.93 to −1.23 eV.", "The remaining notes are on the crystal's structure and ground state.", "The ground state's bands, in r²SCAN+rVV10, touch or overlap only slightly, and that functional can close a real gap."]}, "run_times": {"this_property": ["Our DFT code, r²SCAN+rVV10 single point with density of states (10 atoms, 405 k-points, 2,601-point k-mesh for the density of states): 1.7 min on 16 vCPUs (Intel Xeon)."]}}